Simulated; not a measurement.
{"film": "amorphous In–Ga–Zn oxide (In:Ga:Zn = 1:1:4)", "defect": "one H in an oxygen vacancy", "method": "Plane-wave PAW DFT in VASP 6.6.1, with the potentials In_d, Ga_d_GW, Zn, O and H, at 450 eV, in a periodic amorphous cell of about 72 metal atoms, made self-consistent at the one k-point (¼, ¼, ¼). Each run begins with a rough one in PBEsol, which in a charged cell gives a BRMIX warning, as it starts from neutral atoms. Every run is a single point at a structure that r²SCAN relaxed in our DFT code, in a cell that a learned potential had quenched. A defect's structure is a minimum from a search about one site. It needn't be the lowest there, nor its charge the stable one. The cell has one defect for about 100 O, and a uniform background cancels any charge. Its O are matched to the perfect film's by the least movement, which also names any vacant site, and a distance from the defect is from the nearest of that site and its H. r²SCAN and LAK are meta-GGAs, and HSE06 is a screened hybrid. A quadrupole coupling, as NMR sees it, is C_Q = eQV_zz/h, where V_zz is the largest principal value in size of the electric field gradient at the nucleus, with the atoms at rest and no spin. η is that tensor's asymmetry, from 0 to 1, and near 1 the sign of C_Q means little. Q is 2.85783 for ²H, −25.58 for ¹⁷O, 772 for ¹¹⁵In, 107 for ⁷¹Ga and 122 for ⁶⁷Zn, in mb (Pyykkö, Mol. Phys. 116, 1328, 2018), the last good to 8%. The cores are frozen, so their polarisation is left out. The atoms described are any H, any hydroxyl's O, the nearest metal to any H on metal and, where electrons are trapped, the nearby metal or pair of metals whose spheres gain most s electrons in r²SCAN. Beside an H, those must also match the metals that hold the electrons in our DFT code. If that leaves no O or no metal, the most changed one is added, which is that within 4 Å whose 1s level the defect moves most, up or down. In, Ga and Zn count as bonded to O within 2.65, 2.35 and 2.5 Å, and to H within 2.45, 2.2 and 2.25, and H to O within 1.3.", "film's_making": "The film is modelled by 6 cubic, periodic and stoichiometric cells of 156 atoms, with no surface and no hydrogen of their own. A learned potential cooled each from a melt, at 10 K/ps from 1,900 to 700 K, at no pressure. 2 more of this film's cells were dropped for beginning to crystallise. r²SCAN relaxed the cells to zero pressure, though a cube keeps a shear stress of about 1 GPa, and aged them: it put a vacancy (neutral, and +2) or a proton at each O, or a hydride beside each metal atom, relaxed, undid that and relaxed again, and kept any form that was over 0.04 eV lower with no O–O or metal–metal bond. A wider search can still find lower ones. A sputtered or ALD film isn't made so, and its structure may differ.", "known_errors": "Against PySCF's r²SCAN with all electrons in 11 small molecules, the gradients at In, Ga and Zn were on average 10 to 12% too small with the usual potentials, and 2 to 4% with semicore ones, which free the next s and p shells. With either they were about 4% too small at O, and 3% too large at H. In four cells of amorphous InGaZnO₄, semicore potentials raised In's by 10%, Ga's by 9% and Zn's by 4%. No value here is corrected for that. In five defects' cells with the usual potentials, a cutoff of 600 eV or four k-points moved an element's in r²SCAN by under 1% on average. No larger cell was tried, and no second code has repeated a film.", "lab_check": "Against seven measured couplings of Zn, Ga and O in crystalline oxides and hydroxides, r²SCAN's median miss was 20%, which misses our bar of 15%, LAK's 20% and HSE06's 18%. r²SCAN's were 20 to 26% too small at three Ga, 43% at the one Zn, and up to 17% too large at three O. With semicore potentials, which we tried afterwards, its median miss was 18%. We found none at In or H, or in a film.", "series": "Quadrupole couplings: single H atoms in oxygen vacancies in amorphous In–Ga–Zn oxide (In:Ga:Zn = 1:1:4)", "cell": {"name": "cell 6, site 94", "atoms_with_no_defect": "In12 Ga12 Zn48 O84", "side_Å": 12.51, "film's_density_g/cm³": 5.7}, "charge": "−1", "hydrogen_is": "H on metal", "metals_about_the_vacant_site_in_the_perfect_film": "Ga2Zn2", "atoms_within_4_Å_of_the_defect_or_described_below,_by_their_numbers_in_this_cell,_xyz_in_Å": "the vacant site: -0.04 0.34 0.05; H 155: 0.00 0.00 0.00; Zn 58: -0.91 1.18 0.65; Ga 17: 1.60 -0.37 0.55; Zn 57: -1.20 -1.82 0.62; O 148: 1.57 1.40 1.30; O 141: 0.75 -2.16 0.36; Ga 19: -0.05 1.86 -1.77; O 145: -1.97 1.52 -1.15; O 137: -1.94 -0.26 1.74; O 95: -1.86 -1.56 -1.21; O 96: 0.35 0.30 -2.75; Zn 37: 1.44 2.85 -0.15; O 102: 2.86 -0.18 -0.87; Zn 65: -0.71 -1.33 -2.77; O 153: -1.59 2.77 1.40; O 119: 2.34 -1.05 2.22; Zn 50: -3.20 -0.13 -1.18; Zn 25: 2.27 0.09 -2.81; Zn 36: -1.26 0.10 3.55; O 103: 0.43 0.82 3.95", "about_this_form": ["Its H is bonded as at charge +1, and metals nearby trap the two further electrons. Except in Ga-rich films with no In, such forms nearly always lie over their site's form at +1 in HSE06, even with the Fermi level at the conduction edge."], "nuclei": [{"nucleus": "²H of atom 155", "is": "an H on metal", "neighbours_(and_how_many_O_each_metal_has)": "Zn at 1.63 Å (3 O), Ga at 1.74 Å (4 O); nearest O at 2.32 and 2.47 Å", "C_Q_MHz": {"r²SCAN": 0.063, "LAK": 0.065, "HSE06": 0.066}, "η": {"r²SCAN": 0.33, "LAK": 0.33, "HSE06": 0.32}}, {"nucleus": "¹⁷O of atom 137", "is": "the most changed O within 4 Å", "neighbours_(and_how_many_O_each_metal_has)": "Ga at 1.89 Å (4 O), Zn at 1.97 Å (4 O), Zn at 2.06 Å (4 O), Zn at 2.08 Å (3 O)", "from_the_defect_Å": 2.61, "in_the_perfect_film": "Ga at 1.83 Å (4 O), Zn at 1.99 Å (4 O), Zn at 2.00 Å (5 O), Zn at 2.46 Å (5 O)", "moved_from_there_Å": 0.21, "in_the_perfect_film_in_r²SCAN": {"C_Q_MHz": 4.26, "η": 0.3}, "C_Q_MHz": {"r²SCAN": 2.47, "LAK": 2.36, "HSE06": 2.58}, "η": {"r²SCAN": 0.51, "LAK": 0.56, "HSE06": 0.52}}, {"nucleus": "⁶⁷Zn of atom 58", "is": "the nearest metal to an H on metal", "neighbours": "O at 1.88, 2.08 and 2.11 Å; H at 1.63 Å; nearest metal Ga at 2.66 Å", "from_the_defect_Å": 1.35, "in_the_perfect_film": "O at 1.91, 2.00, 2.02, 2.03 and 2.46 Å; nearest metal Zn at 2.77 Å", "moved_from_there_Å": 1.33, "in_the_perfect_film_in_r²SCAN": {"C_Q_MHz": 21.1, "η": 0.58}, "C_Q_MHz": {"r²SCAN": -33.7, "LAK": -34.2, "HSE06": -34.9}, "η": {"r²SCAN": 0.33, "LAK": 0.34, "HSE06": 0.33}}, {"nucleus": "⁷¹Ga of atom 19", "is": "a metal with a share of the trapped electrons", "neighbours": "O at 1.86, 1.88 and 2.05 Å; nearest metal Zn at 2.41 Å", "from_the_defect_Å": 2.38, "in_the_perfect_film": "O at 1.84, 1.84, 1.84 and 1.88 Å; nearest metal Zn at 3.05 Å", "moved_from_there_Å": 0.71, "s_electrons_gained_in_r²SCAN": 0.14, "in_the_perfect_film_in_r²SCAN": {"C_Q_MHz": 9.9, "η": 0.83}, "C_Q_MHz": {"r²SCAN": -29.6, "LAK": -30.9, "HSE06": -31.0}, "η": {"r²SCAN": 0.72, "LAK": 0.69, "HSE06": 0.7}}, {"nucleus": "⁶⁷Zn of atom 37", "is": "a metal with a share of the trapped electrons", "neighbours": "O at 1.95, 2.03 and 2.05 Å; nearest metal Ga at 2.41 Å", "from_the_defect_Å": 2.92, "in_the_perfect_film": "O at 1.96, 1.97, 2.00 and 2.00 Å; nearest metal Zn at 2.96 Å", "moved_from_there_Å": 0.36, "s_electrons_gained_in_r²SCAN": 0.07, "in_the_perfect_film_in_r²SCAN": {"C_Q_MHz": -18.7, "η": 0.59}, "C_Q_MHz": {"r²SCAN": 25.4, "LAK": 26.1, "HSE06": 26.1}, "η": {"r²SCAN": 0.32, "LAK": 0.36, "HSE06": 0.38}}], "other_atoms_within_4_Å": {"columns": "the atom (and its neighbours), its distance from the defect in Å, C_Q in MHz in the perfect film in r²SCAN, the same here in r²SCAN, LAK and HSE06, and η here in r²SCAN", "rows": ["Ga 17 (4 O and 1 H, was 5 O) 1.74 11.6 -8.5 -8.4 -8.9 0.51", "Zn 57 (4 O, was 5 O) 2.27 -11.4 14.0 14.3 14.3 0.56", "O 148 (InGaZn, was InGaZn2) 2.29 2.25 4.13 3.94 4.27 0.43", "O 141 (InGaZn2) 2.32 1.65 -2.11 -2.00 -2.20 0.74", "O 145 (Ga2Zn2, was Ga2Zn) 2.56 5.77 3.96 3.75 4.07 0.17", "O 95 (Zn4) 2.71 -2.02 2.36 2.26 2.41 0.60", "O 96 (GaZn3) 2.78 -1.85 1.98 1.88 2.06 0.36", "O 102 (GaZn3) 3.00 -2.65 -3.14 -3.03 -3.30 0.47", "Zn 65 (4 O) 3.15 14.2 11.6 12.0 12.0 0.72", "O 153 (GaZn2) 3.17 4.80 5.49 5.23 5.64 0.39", "O 119 (Ga2Zn2, was Ga2Zn) 3.39 4.49 3.49 3.36 3.60 0.99", "Zn 50 (4 O) 3.41 -5.8 -9.2 -9.4 -9.5 0.58", "Zn 25 (4 O) 3.61 13.3 12.8 13.2 13.2 0.57", "Zn 36 (4 O) 3.72 -16.6 23.0 23.2 23.4 0.39", "O 103 (InGaZn, was InGaZn2) 3.95 -3.30 5.77 5.37 5.99 0.71"]}, "run_times": ["r²SCAN ground state, with core levels and field gradients, in VASP, 2 runs (156 atoms): 691 to 728 s each on 16 vCPUs (AMD EPYC, Intel Xeon).", "LAK ground state, with core levels and field gradients, in VASP (156 atoms): 740 s on 16 vCPUs (Intel Xeon).", "HSE06 ground state, with core levels and field gradients, in VASP (156 atoms): 2,184 s on 16 vCPUs (Intel Xeon)."]}